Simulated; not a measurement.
{"material": "amorphous SiO₂/largely crystalline HfO₂ with an oxide layer of 50% Ga and 50% In, at 10.9×10¹⁴ cations/cm²", "family": "thinner and thicker dipole layers between amorphous silica and largely crystalline hafnia", "design": {"dopant": "In", "codopant": "Ga", "share": 50, "cations": 12}, "added_cations_1e14_per_cm2": {"Ga": 5.44, "In": 5.44}, "method": "Learned potentials made this structure. NEP89 quenched the two films, and PET-MAD relaxed them, and then, with every mass set to 25 u, melted the middle of the stack at 5000 K, held it at 3200 K for 4.5 ps, cooled it to 1400 K in 9 ps and then to 100 K, and relaxed it. r²SCAN at 500 eV (PAW, Γ point, dipole correction) then relaxed it for up to 12 steps, towards 0.12 eV/Å. Atoms tagged 0 stayed where the potentials put them, and those tagged 2 moved as one body. The undoped stacks' and crystalline oxides' values were calculated beforehand in the DFT code, with the same PAW files. A threshold shift is the vacuum step of a blank, which is the same stack with a layer of HfO₂, less this stack's. The blank's layer has as many cations as this one. What HSE06 adds to the blank is taken from a blank with eight. No cell was tested for whether bonds still join the silica to the hafnia.", "check_against_measurements": "At this dose the method failed its check. With La, Al and Y, mean shifts from the blank were 0.37 V off, where predicting no shift gives 0.29, though the three came out in the measured order. From the stack with no layer, which wasn't the check's zero, they were 0.20 V off. The measured values were interpolated or scaled from other doses, and the other elements and quantities are unchecked at this one. No measured shift was compared for Ga. No measured shift was compared for In.", "limits": "There is no silicon channel, gate metal or fixed charge, and the layer was put at the interface by hand. The potentials have no explicit long-range electrostatics. PET-MAD's energies favour large dipoles more than r²SCAN's do, so it probably exaggerates differences between layers. The slab's free faces can set its gap. The melt's height is fixed by an assumed volume for each oxide, which the added thickness mostly repeats.", "note": "This is one small glass. Its step scatters from glass to glass by 0.6 to 1.2 V, depending on the layer, so only the mean of many is a prediction. A state's shares are as the DFT code divides it among the atoms, and another division would give other shares.", "zero_of_the_shifts": "The blank only adds HfO₂ to HfO₂, which should shift nothing, yet its vacuum step lies 0.41 ± 0.05 V from that of the stack with no layer, for an unknown cause. So the zero of these shifts is unsure by about that much, and those from the blank were mostly more negative than the measured ones. This layer's mean shift is negative from the blank and positive from the stack with no layer, so the calculation doesn't show which way it moves a threshold.", "threshold_shift_of_all_cells_V": {"mean": -0.045, "standard_error": 0.074, "cells": 126, "mean_from_the_stack_with_no_layer": 0.359}, "r2SCAN": {"vacuum_step_hafnia_less_silica_eV": -0.934, "slab_gap_eV": 3.087, "highest_filled_state_shares": {"Si": 0.0, "O": 0.94, "Hf": 0.04, "Ga": 0.0, "In": 0.02}, "lowest_empty_state_shares": {"Si": 0.03, "O": 0.57, "Hf": 0.03, "Ga": 0.1, "In": 0.27}, "threshold_shift_V": -0.863, "largest_force_left_eV_per_angstrom": 0.111, "dopants": {"Ga": {"effective_coordination_number": 3.86, "oxygen_bond_angstrom": 1.849, "share_of_its_oxygens_on_Si": 0.45, "share_of_its_oxygens_on_Hf": 0.32}, "In": {"effective_coordination_number": 5.2, "oxygen_bond_angstrom": 2.153, "share_of_its_oxygens_on_Si": 0.29, "share_of_its_oxygens_on_Hf": 0.61}}, "Si_O_Si_bridges": 41, "oxygens_on_one_Si": 14, "O_O_bonds": 0}, "structure_from_the_learned_potentials": {"cell_angstrom": [10.5, 10.5, 30.0], "elements": "Si O Si O O O O Si Si Si O Si Si O O O O O Si O O O Si Si O O Si O O Si Si O Si O O O O O Si O O Si O O O O O Si Si O O O O Si Si O O O O O O Si Si O O O O Si O Si O O O Hf Hf O Hf Hf O Hf Hf O O O O O O O O O Hf Hf Hf O O O O O O O Hf Hf Hf Hf O O O O Hf O O O Hf O O Hf O O O O O Hf O O O O O Hf O O O O Hf O Hf Hf Hf Hf O O O O O Hf Ga Ga O Ga In O O O O Ga O In Ga In O O In O O O In In O O O O Ga O O O", "tags": "111110010000110110011101010101100001001110000101001011000001110010111011222111211211211111222111121211121212111112122212112122121112111112111221111111111111111111111111111111", "positions_angstrom": [[6.446, 6.651, 9.794], [6.883, 9.561, 12.885], [1.93, 4.547, 10.639], [3.031, 9.208, 15.86], [7.047, 0.628, 9.445], [4.228, 0.771, 6.077], [3.615, 0.023, 8.432], [10.303, 6.684, 10.187], [8.544, 1.323, 6.193], [1.654, 8.799, 6.697], [7.317, 7.693, 6.174], [6.32, 3.353, 6.229], [4.568, 1.168, 11.239], [4.972, 1.971, 9.9], [10.498, 6.438, 8.618], [4.932, 7.829, 12.288], [9.13, 5.834, 10.923], [3.289, 8.769, 6.528], [4.272, 9.977, 7.047], [1.236, 1.803, 13.501], [4.723, 0.132, 14.093], [8.056, 9.074, 16.215], [1.027, 1.058, 5.908], [6.473, 2.161, 9.259], [3.034, 5.487, 8.094], [4.989, 6.928, 9.141], [7.544, 6.204, 6.817], [10.495, 8.246, 10.485], [8.376, 9.32, 8.057], [2.459, 2.678, 12.949], [3.642, 8.574, 11.602], [3.107, 3.1, 7.203], [0.102, 6.146, 7.039], [7.594, 2.522, 5.644], [7.888, 10.376, 5.777], [2.644, 8.541, 12.973], [9.104, 5.886, 6.51], [1.35, 9.315, 8.239], [0.269, 9.836, 10.831], [9.518, 0.126, 10.192], [1.042, 5.904, 10.972], [2.081, 4.222, 7.738], [1.308, 1.248, 7.514], [0.946, 4.78, 6.731], [2.177, 1.953, 5.13], [1.579, 3.826, 12.046], [8.712, 1.345, 7.837], [1.582, 5.505, 15.67], [7.343, 9.203, 6.777], [6.665, 4.953, 6.237], [4.168, 10.061, 11.18], [1.139, 9.95, 5.65], [8.647, 4.039, 12.903], [3.565, 6.333, 9.478], [8.544, 0.18, 8.961], [5.803, 9.532, 7.169], [6.145, 2.661, 7.708], [0.892, 7.412, 6.389], [7.179, 6.339, 8.396], [5.881, 1.396, 12.201], [1.49, 3.812, 9.254], [6.168, 0.409, 13.44], [2.012, 0.276, 8.625], [4.918, 3.121, 5.392], [3.437, 5.105, 10.557], [10.025, 1.533, 5.548], [1.535, 0.229, 10.192], [6.564, 8.094, 12.244], [7.523, 3.105, 10.042], [3.613, 2.255, 5.903], [3.001, 7.686, 10.365], [6.976, 7.961, 10.661], [2.068, 9.498, 23.021], [9.074, 7.827, 24.151], [0.335, 5.39, 22.543], [3.128, 3.762, 19.179], [9.09, 2.511, 21.929], [9.234, 2.551, 17.942], [9.084, 4.401, 23.048], [3.812, 5.396, 18.604], [5.615, 7.763, 20.413], [7.325, 6.582, 24.279], [7.141, 1.183, 14.568], [7.41, 0.933, 21.734], [5.573, 1.435, 23.725], [2.214, 6.567, 14.636], [5.771, 7.036, 18.495], [0.237, 6.128, 20.548], [1.904, 1.347, 16.078], [5.482, 4.748, 17.59], [3.816, 0.099, 23.558], [7.317, 0.099, 23.57], [5.572, 7.835, 24.145], [3.663, 8.788, 20.494], [3.84, 3.428, 21.633], [1.335, 9.092, 18.76], [2.056, 1.316, 19.985], [3.827, 9.021, 24.861], [8.901, 4.302, 19.043], [9.075, 1.431, 23.741], [0.187, 0.084, 19.868], [1.398, 9.948, 16.969], [4.03, 0.226, 19.797], [3.835, 5.394, 22.541], [0.565, 3.585, 17.84], [2.074, 1.435, 23.723], [9.129, 1.683, 19.915], [2.064, 6.928, 22.344], [7.372, 5.382, 18.122], [3.825, 0.897, 21.75], [2.023, 6.451, 18.748], [7.287, 8.779, 20.923], [2.086, 2.448, 21.896], [5.585, 4.407, 23.038], [9.047, 6.82, 18.475], [0.314, 0.097, 23.568], [5.566, 6.927, 22.339], [3.825, 6.58, 24.282], [6.353, 5.455, 10.851], [0.32, 9.017, 24.87], [7.272, 7.012, 13.208], [7.323, 0.241, 19.787], [7.314, 9.02, 24.87], [7.718, 1.127, 17.835], [2.084, 4.405, 23.04], [0.325, 6.576, 24.288], [7.33, 3.478, 21.517], [7.34, 5.391, 22.541], [0.356, 3.48, 21.478], [8.975, 9.57, 19.345], [0.387, 9.078, 15.417], [5.574, 9.5, 23.009], [4.067, 0.545, 15.939], [0.27, 8.725, 20.938], [0.129, 5.444, 18.611], [8.957, 7.74, 20.401], [5.592, 2.483, 21.933], [2.071, 7.83, 24.15], [4.018, 6.12, 20.521], [7.269, 6.178, 20.474], [0.26, 0.941, 21.761], [9.078, 6.924, 22.343], [9.068, 9.494, 23.024], [1.926, 7.703, 20.356], [0.677, 2.365, 15.103], [3.467, 7.907, 14.623], [3.236, 0.258, 17.919], [7.802, 4.443, 11.218], [10.382, 5.226, 12.906], [7.982, 3.864, 16.831], [5.692, 9.603, 19.224], [0.389, 6.177, 16.607], [7.543, 6.478, 16.214], [0.749, 8.62, 13.599], [6.192, 4.441, 14.518], [4.53, 4.001, 15.672], [6.507, 6.234, 14.625], [6.194, 8.236, 16.887], [5.588, 1.55, 20.013], [2.838, 4.969, 16.584], [2.312, 2.337, 18.007], [3.393, 3.335, 14.048], [0.189, 0.837, 17.927], [0.764, 4.334, 14.801], [9.412, 7.546, 15.812], [7.942, 3.248, 14.784], [0.269, 9.884, 12.422], [3.266, 1.925, 11.788], [10.159, 7.101, 13.774], [5.736, 10.201, 16.56], [7.496, 0.31, 16.235], [9.49, 2.117, 15.727], [5.084, 7.28, 15.265], [4.302, 2.319, 16.737]]}, "structure_after_r2SCAN": {"cell_angstrom": [10.5, 10.5, 30.0], "elements": "Si O Si O O O O Si Si Si O Si Si O O O O O Si O O O Si Si O O Si O O Si Si O Si O O O O O Si O O Si O O O O O Si Si O O O O Si Si O O O O O O Si Si O O O O Si O Si O O O Hf Hf O Hf Hf O Hf Hf O O O O O O O O O Hf Hf Hf O O O O O O O Hf Hf Hf Hf O O O O Hf O O O Hf O O Hf O O O O O Hf O O O O O Hf O O O O Hf O Hf Hf Hf Hf O O O O O Hf Ga Ga O Ga In O O O O Ga O In Ga In O O In O O O In In O O O O Ga O O O", "tags": "111110010000110110011101010101100001001110000101001011000001110010111011222111211211211111222111121211121212111112122212112122121112111112111221111111111111111111111111111111", "positions_angstrom": [[6.414, 6.614, 9.766], [6.835, 9.461, 12.793], [1.925, 4.557, 10.608], [2.931, 8.942, 15.591], [7.038, 0.606, 9.43], [4.228, 0.771, 6.077], [3.615, 0.023, 8.432], [10.269, 6.667, 10.177], [8.544, 1.323, 6.193], [1.654, 8.799, 6.697], [7.317, 7.693, 6.174], [6.32, 3.353, 6.229], [4.527, 1.104, 11.099], [4.948, 1.948, 9.794], [10.498, 6.438, 8.618], [4.859, 7.763, 12.179], [9.085, 5.794, 10.847], [3.289, 8.769, 6.528], [4.272, 9.977, 7.047], [1.139, 1.65, 13.234], [4.586, 0.025, 13.799], [7.935, 8.811, 16.023], [1.027, 1.058, 5.908], [6.47, 2.137, 9.231], [3.034, 5.487, 8.094], [4.974, 6.927, 9.108], [7.544, 6.204, 6.817], [10.451, 8.231, 10.46], [8.376, 9.32, 8.057], [2.387, 2.535, 12.784], [3.576, 8.529, 11.496], [3.107, 3.1, 7.203], [0.102, 6.146, 7.039], [7.594, 2.522, 5.644], [7.888, 10.376, 5.777], [2.54, 8.392, 12.812], [9.104, 5.886, 6.51], [1.35, 9.315, 8.239], [0.24, 9.817, 10.82], [9.504, 0.14, 10.198], [1.008, 5.884, 10.959], [2.081, 4.222, 7.738], [1.308, 1.248, 7.514], [0.946, 4.78, 6.731], [2.177, 1.953, 5.13], [1.567, 3.777, 11.972], [8.712, 1.345, 7.837], [1.53, 5.241, 15.444], [7.343, 9.203, 6.777], [6.665, 4.953, 6.237], [4.124, 10.0, 11.061], [1.139, 9.95, 5.65], [8.602, 3.941, 12.781], [3.552, 6.331, 9.442], [8.544, 0.18, 8.961], [5.803, 9.532, 7.169], [6.145, 2.661, 7.708], [0.892, 7.412, 6.389], [7.179, 6.339, 8.396], [5.852, 1.324, 12.042], [1.488, 3.806, 9.234], [6.074, 0.305, 13.262], [2.012, 0.276, 8.625], [4.918, 3.121, 5.392], [3.426, 5.125, 10.55], [10.025, 1.533, 5.548], [1.51, 0.206, 10.185], [6.499, 7.997, 12.18], [7.527, 3.084, 9.982], [3.613, 2.255, 5.903], [2.937, 7.68, 10.235], [6.959, 7.909, 10.617], [2.004, 9.127, 22.724], [9.01, 7.456, 23.854], [0.271, 5.019, 22.246], [2.885, 3.528, 18.947], [9.021, 2.156, 21.652], [9.168, 2.25, 17.685], [9.019, 4.029, 22.752], [3.718, 5.09, 18.354], [5.528, 7.422, 20.143], [7.261, 6.211, 23.982], [7.009, 1.051, 14.411], [7.34, 0.579, 21.441], [5.508, 1.063, 23.429], [2.107, 6.277, 14.344], [5.652, 6.688, 18.234], [0.186, 5.801, 20.264], [1.802, 1.026, 15.802], [5.417, 4.37, 17.411], [3.751, -0.272, 23.261], [7.252, -0.273, 23.273], [5.507, 7.464, 23.848], [3.616, 8.453, 20.225], [3.781, 3.072, 21.335], [1.297, 8.801, 18.542], [2.005, 0.988, 19.711], [3.762, 8.65, 24.564], [8.865, 3.997, 18.794], [9.011, 1.06, 23.444], [0.105, -0.24, 19.614], [1.319, 9.658, 16.754], [3.958, -0.124, 19.506], [3.771, 5.022, 22.244], [0.493, 3.277, 17.504], [2.01, 1.064, 23.426], [9.056, 1.351, 19.647], [1.999, 6.557, 22.048], [7.295, 5.083, 17.908], [3.762, 0.54, 21.459], [1.96, 6.188, 18.473], [7.202, 8.437, 20.628], [2.024, 2.102, 21.617], [5.521, 4.036, 22.741], [9.01, 6.522, 18.188], [0.25, -0.274, 23.272], [5.501, 6.556, 22.042], [3.76, 6.209, 23.985], [6.293, 5.402, 10.798], [0.256, 8.646, 24.573], [7.175, 6.895, 13.129], [7.254, -0.09, 19.49], [7.25, 8.648, 24.573], [7.634, 0.837, 17.587], [2.02, 4.034, 22.743], [0.261, 6.205, 23.991], [7.26, 3.124, 21.224], [7.276, 5.02, 22.244], [0.288, 3.132, 21.182], [8.914, 9.242, 19.076], [0.259, 8.813, 15.272], [5.509, 9.128, 22.712], [3.932, 0.299, 15.656], [0.189, 8.398, 20.688], [0.082, 5.119, 18.34], [8.892, 7.415, 20.126], [5.528, 2.118, 21.651], [2.006, 7.459, 23.853], [3.953, 5.784, 20.254], [7.205, 5.825, 20.156], [0.2, 0.607, 21.483], [9.013, 6.552, 22.046], [9.004, 9.123, 22.727], [1.849, 7.388, 20.094], [0.58, 2.081, 14.875], [3.366, 7.618, 14.392], [3.164, -0.066, 17.645], [7.771, 4.427, 11.146], [10.365, 5.069, 12.824], [7.92, 3.588, 16.598], [5.636, 9.249, 18.869], [0.341, 5.916, 16.372], [7.429, 6.207, 16.036], [0.628, 8.429, 13.466], [6.115, 4.214, 14.291], [4.515, 3.721, 15.508], [6.393, 6.002, 14.463], [6.058, 8.02, 16.722], [5.511, 1.188, 19.723], [2.804, 4.757, 16.343], [2.224, 2.026, 17.765], [3.321, 3.074, 13.939], [0.12, 0.551, 17.689], [0.69, 4.065, 14.624], [9.292, 7.28, 15.681], [7.885, 3.048, 14.571], [0.202, 9.805, 12.41], [3.216, 1.876, 11.589], [10.027, 6.932, 13.621], [5.629, 9.96, 16.218], [7.403, 0.049, 15.977], [9.396, 1.82, 15.485], [4.949, 7.002, 15.105], [4.158, 2.033, 16.547]]}, "run_times": ["melt and quench of 2 cells with the learned potential PET-MAD, 64 runs (174 atoms): 2,272 to 5,808 s each on 4 vCPUs (AMD EPYC, Intel Xeon).", "r²SCAN relaxation, 127 runs (174 atoms): 98 to 1,355 s each on 16 vCPUs (AMD EPYC, Intel Xeon).", "HSE06 single point, 4 runs (174 atoms): 565 to 763 s each on 16 vCPUs (AMD EPYC)."]}